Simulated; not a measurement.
{"formula": "SiAsSe", "space_group": "Pnna", "property": "spin–orbit splittings at the band edges", "method": {"name": "r²SCAN with spin–orbit coupling", "program": "dft", "known_error": "In our tests on 11 semiconductors with no atom heavier than tellurium, r²SCAN's split-off energies were typically 5% under the measured ones (in Carrier and Wei, arXiv:cond-mat/0403409), while its gaps are usually too narrow, and its spin splittings have had only one test against measurement (Sakano et al., arXiv:1205.3005)."}, "notes": ["The bands, and so the gap, were made self-consistent with spin–orbit coupling, with no atom moved.", "The crystal has an inversion, which with time reversal keeps every level twofold, so no band's spins are split.", "Coordinates of k are in the reciprocal axes of the conventional cell.", "The remaining notes are on the crystal's structure and ground state.", "The gap in r²SCAN+rVV10 is typically 20 to 30% too narrow, by our tests."], "values": {"r²SCAN_gap_without_the_coupling_eV": 2.32, "r²SCAN_gap_with_the_coupling_eV": 2.3, "valence_top_at": "near k = (0.5, 0.38, 0.5)", "conduction_bottom_at": "near k = (0.16, 0.19, 0)", "valence_spin_splitting_meV": 0, "valence_spin_splitting_coefficient_α_eV_Å": 0, "conduction_spin_splitting_meV": 0, "conduction_spin_splitting_coefficient_α_eV_Å": 0}, "structure": {"cell": {"a": 4.948, "b": 9.898, "c": 12.035}, "sites": [["Si", "4c", 0.25, 0, 0.2348], ["Si", "4d", 0.702, 0.25, 0.25], ["As", "8e", 0.0729, 0.5889, 0.8642], ["Se", "8e", 0.0638, 0.6531, 0.3846]], "relaxed_in": "r²SCAN+rVV10", "starting_structure": "a guess, made by putting other elements into another crystal's structure, and relaxing or resizing it with learned potentials"}, "ground_state": {"method": "r²SCAN+rVV10", "program": "dft", "energy_above_hull_meV_per_atom": 0, "magnetic_order": "none"}, "notes_on_the_results": {"notes": ["Without the coupling, neither edge is a threefold level that lies clear of the other bands, so no split-off energy is given."]}, "run_times": {"this_property": ["r²SCAN single point (24 atoms, 16 k-points): 14 s on 4 vCPUs (AMD EPYC).", "r²SCAN single point (24 atoms, 72 k-points): 34 s on 16 vCPUs (AMD EPYC).", "r²SCAN single point with band energies, 2 runs (24 atoms, 16 k-points): 20 s (bands at 60 k-points) and 21 s (bands at 50 k-points) on 16 vCPUs (AMD EPYC).", "r²SCAN single point with band energies, 4 runs (24 atoms, 16 k-points, bands at 10 k-points): 18 to 23 s each on 4 vCPUs (AMD EPYC), summing to 79 s.", "r²SCAN+SOC single point with band energies (24 atoms, 16 k-points, with a search for the band edges over many further k-points): 84 s on 16 vCPUs (Intel Xeon).", "Together these used 49 vCPU-minutes."]}}